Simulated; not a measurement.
{"formula": "SmVO4", "space_group": "I4_1/a", "property": "lattice thermal conductivity", "of": {"temperature_K": 300}, "method": {"name": "the phonons' Boltzmann equation with three-phonon, four-phonon and isotope scattering, and wave-like tunnelling between branches, on forces from r²SCAN", "program": "Our DFT code, phono3py 4.13 and FourPhonon 1.3, with our own scripts for the force constants", "known_error": "In our test of r²SCAN near 300 K on 44 crystals that are bonded in three dimensions, it lay typically 13% above single crystals' measured values and 50% above polycrystals', and one in ten was off by a factor of 2."}, "notes": ["The crystal is taken as perfectly ordered, and any mixing of its elements on one kind of site, as in a solid solution, would usually lower the conductivity, and greatly if their masses differ widely.", "The conductivity is a mean over directions, for the perfect lattice as it is at 0 K, whether or not that survives to this temperature.", "The force constants were fitted to the forces in 118 randomly displaced supercells, with Born charges found by perturbation theory in our DFT code with r²SCAN.", "The strongest bonds set the cubic forces' share, which says little of a loosely held atom.", "The carriers' medians are weighted by the heat that each mode carries, and that of the free path needn't be the product of the other two. These medians follow whichever modes still carry the heat, so more scattering can raise them.", "Branches are counted from the lowest at each wavevector.", "The phonons' mesh has 810 wavevectors, and a listed mode's share of the heat is that of all its equivalent wavevectors together. The modes nearest Γ also stand for the longer waves that the mesh misses, so their shares, and those of the lowest frequencies, depend on the mesh.", "Tunnelling between branches is in the conductivity, and is left out of the shares of the heat and of the medians.", "The 4f levels of Sm, which scatter phonons and hold heat in a real crystal, are left out.", "Wavevectors q are in the reciprocal axes of the conventional cell.", "Our tests of these vibrations against measurement had no crystal with a partly filled 4f shell in the core.", "The remaining notes are on the crystal's structure and ground state.", "A real form can lie above another if it is made at high pressure or temperature. DFT can also misrank two forms, as r²SCAN puts rutile above anatase, and hcp Co above bcc.", "Sm is calculated as trivalent, with its 4f electrons held in the core, so their moment and levels are left out. Its PAW file is pslibrary's, regenerated with an added f projector that was set by agreement with VASP.", "Sm's empty 4f level may really lie below the conduction band, and narrow the gap.", "The gap in r²SCAN is usually too narrow, unless a real 4f level lies inside it."], "values": {"conductivity_W_per_m_K": 6.7, "conductivity_by_axis_W_per_m_K": {"a": 7.2, "b": 7.2, "c": 5.8}, "isotopically_pure_conductivity_W_per_m_K": 6.8, "conductivity_in_100_nm_grains_W_per_m_K": 4.6, "conductivity_by_axis_within_one_100_nm_grain_W_per_m_K": {"a": 4.9, "b": 4.9, "c": 3.9}, "frequency_below_which_heat_is_carried_in_100_nm_grains_cm-1": {"50%": 84, "90%": 277}, "percent_of_heat_by_the_lowest_three_branches_in_100_nm_grains": 63, "lattice_thermal_diffusivity_mm2_per_s": 2.7, "isochoric_heat_capacity_MJ_per_m3_K": 2.49, "heat_carriers": {"median_free_path_nm": 34, "median_speed_km_per_s": 3.0, "median_lifetime_ps": 9.3, "percent_of_heat_capacity_that_carries_half_the_heat": 1.0}, "frequency_below_which_heat_is_carried_cm-1": {"50%": 65, "90%": 214}, "percent_of_heat_by_frequency_cm-1": {"0 to 50": 37, "50 to 100": 36, "100 to 150": 11, "150 to 200": 5, "200 to 250": 3, "250 to 300": 2, "300 to 350": 1, "over 350": 4}, "percent_of_heat_by_branch": {"1": 28, "2": 25, "3": 21, "4": 3, "5": 4, "6": 3, "7 to 36": 16}, "modes_that_carry_the_most_heat": [{"branch": 3, "at": "q = (1/9, 0, 0)", "equivalent_wavevectors": 4, "frequency_cm-1": 46, "speed_km_per_s": 6.4, "lifetime_ps": 28, "percent_of_heat": 4.8}, {"branch": 2, "at": "q = (1/9, 0, 0)", "equivalent_wavevectors": 4, "frequency_cm-1": 25, "speed_km_per_s": 4.3, "lifetime_ps": 51, "percent_of_heat": 4.1}, {"branch": 3, "at": "q = (1/9, 0, 1/5)", "equivalent_wavevectors": 8, "frequency_cm-1": 57, "speed_km_per_s": 6.0, "lifetime_ps": 14, "percent_of_heat": 3.3}, {"branch": 1, "at": "q = (1/9, 0, 1/5)", "equivalent_wavevectors": 8, "frequency_cm-1": 28, "speed_km_per_s": 3.0, "lifetime_ps": 52, "percent_of_heat": 3.1}, {"branch": 3, "at": "q = (0, 0, 1/5)", "equivalent_wavevectors": 2, "frequency_cm-1": 35, "speed_km_per_s": 6.0, "lifetime_ps": 55, "percent_of_heat": 3.0}, {"branch": 1, "at": "q = (1/9, 1/9, 0)", "equivalent_wavevectors": 4, "frequency_cm-1": 30, "speed_km_per_s": 3.8, "lifetime_ps": 59, "percent_of_heat": 3.0}, {"branch": 2, "at": "q = (1/9, 0, 1/5)", "equivalent_wavevectors": 8, "frequency_cm-1": 33, "speed_km_per_s": 3.6, "lifetime_ps": 30, "percent_of_heat": 2.7}, {"branch": 1, "at": "q = (1/9, 0, 0)", "equivalent_wavevectors": 4, "frequency_cm-1": 23, "speed_km_per_s": 3.2, "lifetime_ps": 47, "percent_of_heat": 2.1}], "heat_capacity_weighted_anharmonic_linewidth_percent_of_frequency": 1.6, "cubic_forces_at_classical_thermal_displacements_percent_of_harmonic": 14, "four_phonon_percent_of_heat_carrying_phonons_scattering": 3, "tunnelling_percent_of_conductivity": 5}, "structure": {"origin_choice": 2, "cell": {"a": 5.095, "c": 11.484}, "sites": [["Sm", "4a", 0, 0.25, 0.125], ["V", "4b", 0, 0.25, 0.625], ["O", "16f", 0.138, 0.0009, 0.2957]], "relaxed_in": "r²SCAN", "starting_structure": "a calculated one from the Materials Project"}, "ground_state": {"method": "r²SCAN", "program": "our DFT code", "energy_above_hull_meV_per_atom": 21, "magnetic_order_without_4f_moments": "none"}, "notes_on_the_results": {"notes": ["The conductivity would be 3% higher without four-phonon scattering, and unchanged in the relaxation-time approximation.", "Our own correction for the longest sound waves, which phono3py's mesh samples poorly, gives 13% of the conductivity.", "The grains' walls are taken to scatter every phonon. The conductivity in grains includes 0.33 W/(m K) of tunnelling, which was calculated again with the walls' scattering added to the modes' widths. The values by axis within one grain include tunnelling.", "Tunnelling isn't calculated again for the mean values without four-phonon scattering and with one isotope of each element, but is held at 0.33 W/(m K).", "By the fitted force constants, the lowest optical mode at Γ is 116 cm⁻¹, moving the atoms mostly perpendicular to c, with 92% of its kinetic energy on Sm; and the lowest mode of the waves that double the cell, at the zone-boundary point q = (0, 0, 1), is 76 cm⁻¹, moving the atoms mostly perpendicular to c, with 70% of its kinetic energy on Sm, 16% on O and 13% on V. A mode can be low because its atoms are heavy, so these shares needn't show which atom is held most loosely.", "A separate calculation of its harmonic spectrum, by frozen waves, found no imaginary mode at its own wavevectors.", "The remaining notes are on the crystal's structure and ground state.", "The crystal lies 21 meV per atom above another structure of this formula, a measured one (COD 1527826) in space group I4_1/amd."]}, "run_times": {"this_property": ["Drawing of randomly displaced supercells: 2 s on 4 vCPUs (Intel Xeon).", "Our DFT code, r²SCAN single point, 44 runs: from 7 s (60 atoms, 6 k-points) to 16 s (60 atoms, 2×2×2 k-mesh) on 16 vCPUs (AMD EPYC), summing to 8.1 min.", "Our DFT code, r²SCAN single point, 78 runs: from 9 s (36 atoms, 2×2×2 k-mesh) to 25 s (48 atoms, 2×2×2 k-mesh) on 4 vCPUs (AMD EPYC), summing to 24 min.", "Our DFT code, r²SCAN DFPT permittivity and Born charges with their ground state (12 atoms, 75 k-points): 43 s on 16 vCPUs (AMD EPYC).", "phono3py and FourPhonon, phonon Boltzmann transport with three-phonon scattering and randomly sampled four-phonon processes, after a fit of force constants to given forces (12 atoms, 810 three-phonon q-points): 4.0 min on 16 vCPUs (AMD EPYC).", "Together these used 5.0 vCPU-hours."]}}